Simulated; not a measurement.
{"formula": "BaMgF4", "space_group": "Cmcm", "property": "orbital make-up of the electronic states", "method": {"name": "r²SCAN, with Löwdin's projections of the states", "program": "our DFT code", "known_error": "In our tests on 61 crystals, our DFT code and VASP agreed within 0.05 eV on a centre and 1 point on a share nine times in ten, but another choice of orbitals often changes a share by 10 to 60% of itself, and typically moves a centre by 0.1 eV, or by 0.3 for an early metal's d and 0.7 for a metal's p."}, "notes": ["Our DFT code projects the states on free atoms' orbitals, made orthogonal by Löwdin's method, and our own script averages over energy, so counts and shares are approximate.", "A shell's centre is the mean energy of the middle 80% of its filled states, over all its element's atoms, and its marks are the means around their 10% and 90% points. Its count includes its share of the bonds, so a formally empty shell has one too.", "What a shell has below the lowest energy that is counted, as in the 2s bands of N, O and F, is left out, so its count can be short.", "Energies are from the valence-band top, and states are counted down to −12 eV, or −17 for Ba 5p. A shell may have gaps between its marks, so its centre is a mean and needn't be a level. Weight in a distant band can pull a mark far out, and the centre too.", "The shares of the highest filled and the lowest empty state are means over any states that are degenerate with them. Those within 0.3 eV can differ, since a flatter band nearby can outweigh that state.", "The empty d shell of Ba is projected on for the shares, and not for the counts.", "The d shell of Ba is wide enough to take in part of the neighbours' states, so its weight in the filled states can be too high.", "These states are calculated without spin–orbit coupling, which would split Ba 5p.", "The remaining notes are on the crystal's structure and ground state.", "A real form can lie above another if it is made at high pressure or temperature. DFT can also misrank two forms, as r²SCAN puts rutile above anatase, and hcp Co above bcc.", "The gap of a halide in r²SCAN is typically 25 to 35% too narrow, by our tests."], "caution": "Some of these results are doubtful; see the notes after them.", "structure": {"cell": {"a": 4.153, "b": 14.263, "c": 5.751}, "sites": [["Ba", "4c", 0, 0.3563, 0.25], ["Mg", "4c", 0, 0.0914, 0.25], ["F", "4a", 0, 0, 0], ["F", "4c", 0, 0.5843, 0.25], ["F", "8f", 0, 0.1869, 0.0114]], "relaxed_in": "r²SCAN", "starting_structure": "a calculated one from the Materials Project"}, "values": {"filled_shells": {"Ba 5p": {"electrons_per_atom": 5.9, "centre_eV": -8.34, "lower_mark_eV": -8.5, "upper_mark_eV": -7.3}, "F 2p": {"electrons_per_atom": 5.8, "centre_eV": -1.08, "lower_mark_eV": -2.4, "upper_mark_eV": -0.2}}, "shares_within_0.3_eV_of_the_valence_band_top_percent": {"F 2p": 97, "Ba 5d": 1, "the rest": 2}, "shares_within_0.3_eV_of_the_conduction_band_bottom_percent": {"Ba 5d": 4, "F 2p": 2, "the rest": 94}, "shares_of_the_highest_filled_state_percent": {"F 2p": 97, "Ba 5d": 1, "the rest": 3}, "shares_of_the_lowest_empty_state_percent": {"Ba 5d": 3, "the rest": 97}}, "ground_state": {"method": "r²SCAN", "program": "our DFT code", "energy_above_hull_meV_per_atom": 12, "magnetic_order": "none"}, "notes_on_the_results": {"notes": ["The highest energy at which Ba 5p holds most of the states is −8.09 eV, and the next band begins 4.55 eV above that.", "The rest of the states lies in shells that aren't named, such as most elements' outer s, or in no orbital, as between the atoms. At the conduction-band bottom it is so large that the named shells are a poor description. Most metals' empty p shells aren't projected on, so their neighbours' counts and shares take in part of that weight.", "The remaining notes are on the crystal's structure and ground state.", "Another structure of this formula, a measured one (COD 2104451) in space group Cmc2_1, lies 8 meV per atom below the crystal."]}, "run_times": {"this_property": ["Our DFT code, r²SCAN single point with density of states, 2 runs (12 atoms, 245 k-points, 1,960-point k-mesh for the density of states): 13 to 16 s each on 16 vCPUs (AMD EPYC).", "Of these, the runs added for the analysis of the shells (methods run: r²SCAN) used 4.3 vCPU-minutes.", "Of these, the runs added for the analysis of the band edges (methods run: r²SCAN) used 3.5 vCPU-minutes.", "A calculation may also rest on runs that weren't added for it."]}}